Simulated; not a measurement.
{"formula": "Cs4SrPb3F12", "space_group": "Im-3m", "property": "refractive index and optical absorption", "method": {"name": "r²SCAN with spin–orbit coupling, by independent particles, with the shift that would give HSE06's gap without the coupling, and without excitons, local fields or phonons", "program": "dft", "known_error": "In our tests it missed 15 measured gaps of compounds of Tl, Pb or Bi by 0.4 eV on average, mostly too low, and eight refractive indices were 4% too high."}, "notes": ["Each transition is smeared by 0.1 eV, which limits how well an onset is placed.", "In our tests on five halides of Tl or Pb, HSE06's gap with the coupling was 0.4 to 1.0 eV narrower than the measured one.", "The remaining notes are on the crystal's structure and ground state.", "Without spin–orbit coupling, the gap in r²SCAN of a halide of Tl or Pb is typically about 10% too narrow.", "With spin–orbit coupling a gap in r²SCAN is usually too narrow, so it needn't be nearer the real one than the gap without."], "structure": {"cell": {"a": 9.635}, "sites": [["Cs", "8c", 0.25, 0.25, 0.25], ["Sr", "2a", 0, 0, 0], ["Pb", "6b", 0, 0.5, 0.5], ["F", "12d", 0.25, 0, 0.5], ["F", "12e", 0.2476, 0, 0]], "relaxed_in": "r²SCAN", "starting_structure": "a calculated one from the Alexandria database"}, "values": {"refractive_index_at_long_wavelengths": 1.65, "electronic_permittivity": 2.74, "refractive_index_at_589_nm": 1.69, "abbe_number": 25, "onset_of_direct_absorption_at_1_per_μm_eV": 3.73, "onset_above_band_gap_eV": 0.05, "onset_of_direct_absorption_at_10_per_μm_eV": 4.61, "direct_absorption_at_589_nm_per_μm": 0, "efficiency_of_an_ideal_solar_cell_0.5_μm_thick_by_direct_absorption_percent": 0.5}, "ground_state": {"method": "r²SCAN", "program": "dft", "energy_above_hull_meV_per_atom": 16, "magnetic_order": "none"}, "notes_on_the_results": {"notes": ["Every transition is moved up by 0.68 eV, which without the coupling would make the least direct gap 4.59 eV, as in HSE06. The coupling narrows r²SCAN's least direct gap by 0.92 eV, to 2.99 eV, which the shift makes 3.68 eV. It narrows r²SCAN's band gap by 0.92 eV, and the same change turns the 4.59 eV in HSE06 into 3.68 eV. The calculated cell is nearly 4 copies of a smaller one, whose bands it folds together, so the least direct gap here may be an indirect gap of that smaller cell.", "Up to 11 eV, the mean ε₂, smoothed by 0.1 eV, has peaks of 1.8 at 4.9 eV, 1.9 at 6.3 eV, 1.5 at 7.5 eV and 1.7 at 9.0 eV.", "Without the coupling, by the same functional and shift, absorption would reach 1 per μm at 4.59 eV, which is at its band gap of 4.59 eV; the index at 589 nm would be 1.66; the Abbe number would be 32.1; a film's efficiency would be 0.0%."]}, "run_times": {"this_property": ["HSE06 single point with band energies (20 atoms, 3×3×3 k-mesh, bands at 2 k-points): 30 s on 16 vCPUs (Intel Xeon).", "r²SCAN+SOC single point with band energies (20 atoms, 3×3×3 k-mesh, with a search for the band edges over many further k-points): 22 s on 16 vCPUs (Intel Xeon).", "r²SCAN+SOC single point with independent-particle optics (20 atoms, 4×4×4 k-mesh, 20×20×20 k-mesh for the optics, 350 bands): 26 min on 16 vCPUs (Intel Xeon).", "r²SCAN single point with independent-particle optics (20 atoms, 4×4×4 k-mesh, 20×20×20 k-mesh for the optics, 175 bands): 86 s on 16 vCPUs (Intel Xeon).", "r²SCAN single point with independent-particle optics (20 atoms, 32 k-points, 175 bands, k·p interpolation between the k-points): 2.0 min on 4 vCPUs (Intel Xeon).", "Together these used 7.8 vCPU-hours."]}}